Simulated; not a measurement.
{"formula": "TiNi5Zn2", "space_group": "I4/mmm", "property": "electric field gradients and quadrupole couplings", "method": {"name": "r²SCAN", "program": "our DFT code", "known_error": "In our tests on 74 crystals, 83 quadrupole couplings of various elements lay typically 10% from the measured ones, and within 25% four times in five, though small ones can be far off."}, "notes": ["The gradients are for atoms at rest. Vzz is the tensor's principal value of largest size. A coupling is the size of eQVzz/h, for the isotope's tabulated quadrupole moment Q (Stone, IAEA, INDC(NDS)-0833, 2021). A site's number counts its element's sites in the structure's order."], "caution": "Some of these results are doubtful; see the notes after them.", "values": {"sites": {"Ti": {"Vzz_1e21_V_per_m2": -0.69, "asymmetry": 0.0, "isotope": "49Ti", "quadrupole_coupling_size_MHz": 4.13, "highest_NQR_line_MHz": 0.885}, "Ni1": {"Vzz_1e21_V_per_m2": -5.26, "asymmetry": 0.0, "isotope": "61Ni", "quadrupole_coupling_size_MHz": 20.6, "highest_NQR_line_MHz": 10.3}, "Ni2": {"Vzz_1e21_V_per_m2": -2.82, "asymmetry": 0.6, "isotope": "61Ni", "quadrupole_coupling_size_MHz": 11.1, "highest_NQR_line_MHz": 5.85}, "Zn": {"Vzz_1e21_V_per_m2": -1.85, "asymmetry": 0.0, "Vzz_axis": "along c", "isotope": "67Zn", "quadrupole_coupling_size_MHz": 5.46, "highest_NQR_line_MHz": 1.64}}}, "structure": {"cell": {"a": 3.656, "c": 13.772}, "sites": [["Ti", "2a", 0, 0, 0], ["Ni", "2b", 0, 0, 0.5], ["Ni", "8g", 0, 0.5, 0.1255], ["Zn", "4e", 0, 0, 0.2519]], "relaxed_in": "r²SCAN", "starting_structure": "a calculated one from the Alexandria database"}, "ground_state": {"method": "r²SCAN", "program": "our DFT code", "energy_above_hull_meV_per_atom": 32, "magnetic_order": "none"}, "notes_on_the_results": {"notes": ["The gradient at Ni1 and Ni2 is less sure than the known error says. In our repeats of gradients over 0.3 × 10²¹ V/m² that passed our other checks, our DFT code's and VASP's sizes differed by over a quarter at 17 of 48 sites of Ni and 12 of 44 of Ir, against 4% of all others.", "At Ti, Ni1 and Ni2, a coarser mesh of k-points may change the gradient by up to a quarter, or by 0.04 × 10²¹ V/m² where it is small."]}, "run_times": {"this_property": ["Our DFT code, r²SCAN single point with electric field gradients (8 atoms, 4,096 k-points): 21 s on 16 vCPUs (AMD EPYC).", "Our DFT code, r²SCAN single point with electric field gradients (8 atoms, 1,944 k-points): 35 s on 4 vCPUs (AMD EPYC).", "Together these used 7.9 vCPU-minutes."]}}